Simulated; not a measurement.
{"formula": "Fr2RbZnF6", "space_group": "Fm-3m", "property": "relaxed structure and formation energy", "method": {"name": "r²SCAN", "program": "dft", "known_error": "On oxides and halides in our tests, it missed measured formation enthalpies by 0.07 eV per atom and volumes by 1% on average."}, "notes": ["A learned potential took the relaxation's first steps, and DFT finished it. No distortion of lower symmetry was looked for, except any that an order of spins or orbitals brings, so the crystal may be unstable against one.", "The values with spin–orbit coupling rest on a further run, with no atom moved and the spins started along c. All the others leave it out.", "The hull is built from a list of measured and predicted phases of these elements, in the same method. Most of those were relaxed by a learned potential and then loosely by DFT, which in a few left the potential's cell as it was.", "The states at the Fermi level are averaged over about 0.1 eV.", "The formation energy is relative to bcc Fr (a calculated form, as the solid has never been made), bcc Rb, hcp Zn and F₂ molecules.", "Our list of phases has no other structure of this formula, so none was compared.", "Nearly all the compounds of Fr from which the hull is built are copies of like elements' compounds, so a missing competing phase is likelier than usual.", "Francium has no stable isotope, so this crystal is radioactive.", "Without a U, r²SCAN can turn an insulating oxide or halide with moments into a metal.", "r²SCAN can give a metal moments that are too large, or that the real one lacks, and can choose the wrong order."], "caution": "Some of these results are doubtful; see the notes after them.", "structure": {"cell": {"a": 9.256}, "sites": [["Fr", "8c", 0.25, 0.25, 0.25], ["Rb", "4a", 0, 0, 0], ["Zn", "4b", 0.5, 0.5, 0.5], ["F", "24e", 0.2894, 0, 0]], "relaxed_in": "r²SCAN", "before_relaxation": {"source": "a guess, made by putting other elements into another crystal's structure, with its cell estimated from like compounds, by learned potentials and a fit to DFT's volumes", "space_group": "Fm-3m", "cell": {"a": 9.286}, "sites": [["Fr", "8c", 0.25, 0.25, 0.25], ["Rb", "4a", 0, 0, 0], ["Zn", "4b", 0.5, 0.5, 0.5], ["F", "24e", 0.2891, 0, 0]]}}, "values": {"formation_energy_eV_per_atom": -2.598, "energy_above_hull_meV_per_atom": 0, "band_gap_eV": 0.0, "states_at_fermi_level_per_eV_per_atom": 0.72, "unenhanced_sommerfeld_coefficient_mJ_per_K2_per_mol_of_atoms": 1.69, "density_g_per_cm3": 5.95, "volume_Å3_per_atom": 19.83, "magnetic_order": "ferromagnetic", "kind_of_order_is_decided_in_this_method": false, "net_moment_μB_per_formula_unit": 1.0, "formation_energy_with_spin_orbit_eV_per_atom": -2.598, "band_gap_with_spin_orbit_eV": 0.0, "states_at_fermi_level_with_spin_orbit_per_eV_per_atom": 0.72, "dimensions_of_bonding": 3, "is_polar": false, "nearest_neighbours_Å": {"Zn–F": 1.95, "Rb–F": 2.68, "Fr–F": 3.29}, "neighbours": {"Fr": "12 F at 3.29 Å [distorted FrF₁₂ cuboctahedron]", "Rb": "6 F at 2.68 Å [RbF₆ octahedron]", "Zn": "6 F at 1.95 Å [ZnF₆ octahedron]", "F": "1 Zn at 1.95 Å, 1 Rb at 2.68 Å and 4 Fr at 3.29 Å"}, "lowest_mixture_of_other_formulas": [{"formula": "Fr3ZnF6", "space_group": "C2/m", "share_of_atoms": 0.5, "formation_energy_eV_per_atom": -2.554, "structure_is_by_analogy": true}, {"formula": "Rb2ZnF4", "space_group": "I4/mmm", "share_of_atoms": 0.35, "formation_energy_eV_per_atom": -2.856, "structure_is_from": "the Materials Project"}, {"formula": "FrF2", "space_group": "I4/mmm", "share_of_atoms": 0.15, "formation_energy_eV_per_atom": -1.992, "structure_is_by_analogy": true}], "energy_above_that_mixture_meV_per_atom": -23}, "notes_on_the_results": {"notes": ["The relaxed crystal is itself among the listed phases, one built by analogy with a form of Cs₂RbZnF₆.", "The magnetic order is undecided, since the lowest states are too close to rank with confidence.", "The Zn ions lie on a symmetry axis and, by a rough count from the net moment, may have their d level partly filled. Uniform strains that split it led to no clearly lower state, but no run started from a Jahn–Teller distortion that alternates from ion to ion. So r²SCAN could have missed a gap that needs such a distortion, or an order of the orbitals or charges."]}, "run_times": {"relaxation_and_ground_state": ["The learned potential PET-MAD, first guess at the structure, which DFT may not use (10 atoms): 11 s on 4 vCPUs (Intel Xeon).", "r²SCAN single point, 12 runs: from 3 s (10 atoms, 5×5×5 k-mesh, light settings) to 24 s (10 atoms, 432 k-points, spin-polarised) on 4 vCPUs, summing to 2.9 min.", "r²SCAN single point, 2 runs (spin-polarised): 20 s (20 atoms, 216 k-points) and 26 s (40 atoms, 64 k-points, light settings) on 16 vCPUs.", "r²SCAN relaxation (10 atoms, 6×6×6 k-mesh, spin-polarised, 6 steps): 52 s on 16 vCPUs (Intel Xeon).", "r²SCAN single point with band energies (10 atoms, 432 k-points, bands at 45 k-points, spin-polarised): 17 s on 16 vCPUs (Intel Xeon).", "r²SCAN single point with band energies (10 atoms, 432 k-points, bands at 11 k-points, spin-polarised): 50 s on 4 vCPUs (Intel Xeon).", "r²SCAN single point with density of states (10 atoms, 5×5×5 k-mesh, 10×10×10 k-mesh for the density of states, spin-polarised): 17 s on 16 vCPUs (Intel Xeon).", "r²SCAN+SOC single point with density of states (10 atoms, 5×5×5 k-mesh, 10×10×10 k-mesh for the density of states): 2.0 min on 16 vCPUs (Intel Xeon).", "Together these used 82 vCPU-minutes."]}}